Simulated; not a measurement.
{"formula": "CaNiRhO4", "space_group": "C2/c", "property": "magnetic ground state among collinear orders", "method": {"name": "r²SCAN+U (U = 2.4 eV on Ni)", "program": "dft", "known_error": "On oxides and halides with a U in our tests, it told rightly whether a magnet has a net moment or is an antiferromagnet in 158 of 184, missed measured ordered moments by 0.3 μB on average, and gave an order to 10 of 11 that really have none. Its competing phases and elements may have used any of our builds. Put on one zero, their energies agreed within 0.13 meV per atom in nine of ten, but about one magnetic run in fifty ended in another state."}, "notes": ["The moments are spins alone, and a site's is that within a sphere whose radius is about 0.4 of its atom's shortest bond. That holds only a third to three quarters of a 4d or 5d ion's spin.", "The polarisation is averaged over about 0.1 eV.", "With a U, an order of the d orbitals can distort a crystal far more than it really does."], "caution": "Some of these results are doubtful; see the notes after them.", "values": {"magnetic_order": "ferrimagnetic", "kind_of_order_is_decided_in_this_method": false, "net_moment_μB_per_formula_unit": 1.0, "magnetisation_T": 0.14, "site_moments_μB": {"Ni": 1.63, "Rh": -0.47}, "spin_polarisation_at_fermi_level_percent": 100, "whole_band_gap_of_the_insulating_spin_eV": 2.24, "list_of_orders": [{"order": "parallel spins on Ni with Rh opposed", "energy_meV_per_magnetic_atom": 0}, {"order": "spins opposed in all of the Ni–Ni pairs at 2.91 Å, all at 5.62 Å and none at 5.94 Å", "energy_meV_per_magnetic_atom": 5.5}, {"order": "spins opposed in half of the Ni–Ni pairs at 2.91 Å, half at 5.62 Å and none at 5.94 Å", "energy_meV_per_magnetic_atom": 7.5}, {"order": "spins opposed in all of the Ni–Ni pairs at 2.91 Å, none at 5.62 Å and all at 5.94 Å", "energy_meV_per_magnetic_atom": 33}]}, "structure": {"cell": {"a": 7.203, "b": 9.459, "c": 5.817, "beta": 125.73}, "sites": [["Ca", "4e", 0, 0.3895, 0.25], ["Ni", "4a", 0, 0, 0], ["Rh", "4c", 0.25, 0.25, 0], ["O", "8f", 0.0517, 0.2293, 0.5673], ["O", "8f", 0.2398, 0.0405, 0.929]], "relaxed_in": "r²SCAN+U (U = 2.4 eV on Ni)", "starting_structure": "a calculated one from the Alexandria database"}, "ground_state": {"method": "r²SCAN+U", "program": "dft", "energy_above_hull_meV_per_atom": 81}, "notes_on_the_results": {"notes": ["By their coarse meshes of k-points, the list's energies can be several meV off.", "The crystal's relaxation began in space group Imma with 14 atoms in the primitive cell, and didn't keep that symmetry.", "The magnetic order is undecided, since the lowest states are too close to rank with confidence. One of them has opposed spins and no net moment, and the values are for another.", "This is the lowest state found from 26 collinear starts. The list's distances and energies, per Ni, are from rougher runs with fewer k-points, on one structure close to the final one. The list leaves out further states, from +33 up.", "Parallel spins gain 76 meV per Ni by a distortion that changes the crystal's symmetry, to which an opposed order led.", "The electrons with a U may settle in several states, and this is the lowest that a search found in this cell. The orbitals with a U have less symmetry than the starting structure, and the atoms were free to follow. A run that starts from free atoms' orbitals, with high parallel spins, ends instead in another metallic state. That lies 17 meV per atom above the lowest state that a search of the orbitals finds, with both on a starting guess that a learned potential had relaxed and DFT hadn't.", "It is a half-metal, with its gap in the minority spin.", "The crystal comes out as a metal with its U, which suits insulators: a U favours moments, and an order of charges or orbitals that would open a gap can be missed.", "The ground state leaves out spin–orbit coupling, which is strong on Rh, and can change or remove the moments, and with them the order and any gap.", "The gap depends on the magnetic order: on the k-points of the final runs in r²SCAN+U, an order with opposed spins at +6.5 meV per Ni has a gap of about 0.3 eV, where the given order has none."]}}